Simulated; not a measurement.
{"formula": "Bi2NiPdO6", "space_group": "P2_1/c", "property": "orbital make-up of the electronic states", "method": {"name": "r²SCAN+U (U = 2.4 eV on Ni), with Löwdin's projections of the states", "program": "our DFT code", "known_error": "In our tests on eleven compounds of Cr to Ni, VASP's U, which acts on other orbitals than our DFT code's, gave the d states 1 to 9 points more of the valence edge, in one made the lowest empty state another band's, and moved the d states' centre up by up to 0.4 eV and the anion's p down by up to 0.6 in the five where those were compared, while another choice of orbitals often changes a share by 10 to 60% of itself."}, "notes": ["Our DFT code projects the states on free atoms' orbitals, made orthogonal by Löwdin's method, and our own script averages over energy, so counts and shares are approximate.", "A shell's centre is the mean energy of the middle 80% of its filled states, over all its element's atoms, and its marks are the means around their 10% and 90% points. Its count includes its share of the bonds, so a formally empty shell has one too.", "What a shell has below the lowest energy that is counted, as in the 2s bands of N, O and F, is left out, so its count can be short.", "Energies are from the valence-band top, and states are counted down to −12 eV, or −17 for Bi 6s. A shell may have gaps between its marks, so its centre is a mean and needn't be a level. Weight in a distant band can pull a mark far out, and the centre too.", "The U lowers the filled states of the shell that it acts on and raises the empty ones, so these figures depend on its size.", "The shares of the highest filled and the lowest empty state are means over any states that are degenerate with them. Those within 0.3 eV can differ, since a flatter band nearby can outweigh that state.", "The rest of the states lies in shells that aren't named, such as most elements' outer s, or in no orbital, as between the atoms. Most metals' empty p shells aren't projected on, so their neighbours' counts and shares take in part of that weight.", "These states are calculated without spin–orbit coupling, which would split Bi 6p.", "The remaining notes are on the crystal's structure and ground state.", "In our tests on oxides of divalent Mn or Ni, the gap in r²SCAN with a U was mostly too narrow, by up to 1.8 eV.", "r²SCAN+U can choose the wrong magnetic order, or give one to a crystal that really has none."], "values": {"filled_shells": {"Bi 6s": {"electrons_per_atom": 1.8, "centre_eV": -8.62, "lower_mark_eV": -10.5, "upper_mark_eV": -1.2}, "Bi 6p": {"electrons_per_atom": 1.3, "centre_eV": -4.12, "lower_mark_eV": -6.4, "upper_mark_eV": -1.6}, "Ni 3d": {"electrons_per_atom": 8.2, "centre_eV": -3.53, "lower_mark_eV": -6.0, "upper_mark_eV": -1.8}, "Pd 4d": {"electrons_per_atom": 7.9, "centre_eV": -4.14, "lower_mark_eV": -6.5, "upper_mark_eV": -1.2}, "O 2p": {"electrons_per_atom": 5.0, "centre_eV": -3.36, "lower_mark_eV": -6.4, "upper_mark_eV": -1.0}}, "shares_within_0.3_eV_of_the_valence_band_top_percent": {"O 2p": 68, "Pd 4d": 12, "Bi 6s": 12, "Ni 3d": 4, "Bi 6p": 2, "the rest": 2}, "shares_within_0.3_eV_of_the_conduction_band_bottom_percent": {"Pd 4d": 40, "O 2p": 39, "Ni 3d": 5, "Bi 6p": 4, "Bi 6s": 1, "the rest": 12}, "shares_of_the_highest_filled_state_percent": {"O 2p": 65, "Pd 4d": 13, "Bi 6s": 11, "Ni 3d": 6, "Bi 6p": 3, "the rest": 3}, "shares_of_the_lowest_empty_state_percent": {"Pd 4d": 41, "O 2p": 36, "Bi 6p": 6, "Ni 3d": 2, "the rest": 15}}, "structure": {"cell": {"a": 5.45, "b": 5.76, "c": 9.446, "beta": 124.27}, "sites": [["Bi", "4e", 0.2419, 0.0644, 0.7338], ["Ni", "2a", 0, 0, 0], ["Pd", "2d", 0.5, 0, 0.5], ["O", "4e", 0.1563, 0.0383, 0.2542], ["O", "4e", 0.2092, 0.6818, 0.0266], ["O", "4e", 0.3554, 0.2175, 0.0616]], "relaxed_in": "r²SCAN+U (U = 2.4 eV on Ni)", "starting_structure": "a calculated one from the Alexandria database"}, "ground_state": {"method": "r²SCAN+U", "program": "our DFT code", "energy_above_hull_meV_per_atom": 25, "magnetic_order": "antiferromagnetic"}, "run_times": {"this_property": ["Our DFT code, r²SCAN+U single point with density of states (40 atoms, 80 k-points, 420-point k-mesh for the density of states, spin-polarised): 4.7 min on 16 vCPUs (AMD EPYC)."]}}